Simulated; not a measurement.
{"formula": "NaTlReCl6", "space_group": "P-31c", "property": "Bader charges", "method": {"name": "r²SCAN+rVV10, with Bader's analysis of the density", "program": "our DFT code", "known_error": "In our tests on over 100 crystals, our DFT code's and VASP's mean charges of an element differed by 0.01 e in the median, and by about 0.3 e at most, in perchlorates, where our DFT code's match a calculation with all the electrons."}, "notes": ["A Bader charge is not an oxidation state: in a salt it's usually smaller, and in an alloy it also counts how the atoms share the space.", "Our own script averages the atoms' charges, and gives any maximum of the density on a bond between two like atoms of a non-metal or metalloid to those atoms.", "The values leave out spin–orbit coupling.", "The remaining notes are on the crystal's structure and ground state.", "Without a U, the gap in r²SCAN+rVV10 of a compound with moments on an open d shell can be several times too narrow.", "With spin–orbit coupling a gap in r²SCAN+rVV10 is usually too narrow, so it needn't be nearer the real one than the gap without.", "The magnetic orders were compared without spin–orbit coupling, which is strong on Re, and can change which is lowest.", "r²SCAN+rVV10 can choose the wrong magnetic order, or give one to a crystal that really has none."], "caution": "The crystal's structure or ground state is in some doubt; see the notes after the results.", "values": {"mean_charges_e": {"Na": 0.88, "Tl": 0.8, "Re": 1.84, "Cl": -0.59}, "mean_basin_volumes_Å3": {"Na": 9.2, "Tl": 32.2, "Re": 13.4, "Cl": 32.5}}, "structure": {"cell": {"a": 6.817, "c": 12.764}, "sites": [["Na", "2c", "1/3", "2/3", 0.25], ["Tl", "2b", 0, 0, 0], ["Re", "2d", "2/3", "1/3", 0.25], ["Cl", "12i", 0.044, 0.3927, 0.6421]], "relaxed_in": "r²SCAN+rVV10", "starting_structure": "a calculated one from the Alexandria database"}, "ground_state": {"method": "r²SCAN+rVV10", "program": "our DFT code", "energy_above_hull_meV_per_atom": 64, "magnetic_order": "antiferromagnetic"}, "notes_on_the_results": {"notes": ["The basins leave out 3% of the cell, where the density is under 0.001 electrons per bohr³.", "The remaining notes are on the crystal's structure and ground state.", "The ground state's band edges weren't searched for again with spin–orbit coupling, so its gap with that may be too wide."]}, "run_times": {"this_property": ["Our DFT code, r²SCAN+rVV10 single point with Bader charges (36 atoms, 54 k-points, spin-polarised): 2.1 min on 16 vCPUs (Intel Xeon)."]}}